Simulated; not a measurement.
{"formula": "La4RhGa3", "space_group": "Pmm2", "property": "phonon-limited electrical resistivity", "method": {"name": "An attempt at harmonic phonons and their coupling to each spin's electrons by linear response in PBEsol, without spin–orbit coupling", "program": "dft", "known_error": "It leaves out magnons and disorder of the spins, and in our tests it gave 0.24 to 0.79 times the measured resistivities of seven magnets that are ordered at 300 K, and Fe's current a polarisation of 21%, against 77% measured in a film (arXiv:2412.20531)."}, "notes": ["It's in PBEsol since we don't run r²SCAN's linear response on magnets."], "caution": "The crystal's structure or ground state is in some doubt; see the notes after the results.", "structure": {"cell": {"a": 4.281, "b": 4.544, "c": 10.98}, "sites": [["La", "1a", 0, 0, 0], ["La", "1b", 0, 0.5, 0.475], ["La", "1c", 0.5, 0, 0.7003], ["La", "1d", 0.5, 0.5, 0.2038], ["Rh", "1a", 0, 0, 0.2531], ["Ga", "1b", 0, 0.5, 0.7742], ["Ga", "1c", 0.5, 0, 0.4006], ["Ga", "1d", 0.5, 0.5, 0.9136]], "relaxed_in": "r²SCAN", "starting_structure": "a calculated one from the Alexandria database"}, "values": {"resistivity_300K_microohm_cm": null}, "ground_state": {"method": "r²SCAN", "program": "dft", "energy_above_hull_meV_per_atom": 30, "magnetic_order": "ferromagnetic", "kind_of_order_is_decided_in_this_method": false}, "notes_on_the_results": {"notes": ["No value is given. PBEsol loses its moments, so the response would be of another state than the ground state's. Either state may be the real one.", "The remaining notes are on the crystal's structure and ground state.", "The magnetic order is undecided, since the lowest states are too close to rank with confidence. DFT often gives a metal weak moments that the real one lacks, so this one's may not be real."]}, "run_times": {"this_property": ["PBEsol single point, 3 runs (8 atoms): from 13 s (48 k-points, spin-polarised) to 56 s (432 k-points, spin-polarised) on 4 vCPUs (Intel Xeon), summing to 97 s.", "PBEsol relaxation (8 atoms, 192 k-points, 7 steps): 35 s on 4 vCPUs (Intel Xeon).", "Together these used 8.8 vCPU-minutes."]}}